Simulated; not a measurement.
{"material": "amorphous Ge₄₇In₁₃Te₄₀", "family": "selector and phase-change alloys", "design": {"base": "Ge", "second": "In", "second_percent": 13, "third": "Te", "third_percent": 40, "fourth": null, "fourth_percent": 0}, "nominal_atomic_percent": {"Ge": 47.0, "In": 13.0, "Te": 40.0}, "method": "A learned potential (a NEP) cooled 6 melts of about 100 atoms (starting temperature 1200 K) at 0.7 K/ps, under 0.3 GPa, and another, PET-MAD, annealed them. r²SCAN+rVV10 then relaxed each glass's atoms and volume at 0 K. The melts were cooled under a load, which was chosen to bring six trial glasses near their measured densities. So fast a quench leaves more disorder than a real glass has, and the composition may really crystallise or unmix. The cells were relaxed in r²SCAN+rVV10 at one k-point, without spin, first by VASP and then more tightly by our DFT code, which moved a cell's atoms by up to 0.65 Å. The density, the neighbours, the spectrum and HSE06's levels are our DFT code's, of the cells as it left them. The moduli, the formation energy and any dielectric constant are VASP's, of the cells as VASP had left them. A cell counts as relaxed if no force is over 0.15 eV/Å. A learned potential proposes how the ions follow a strain or a field, and directions in which it slides are pinned. That can leave one cell's modulus a fifth too high. The moduli are Voigt's averages, an upper bound. Neighbours are counted within 0.4 Å of the sum of their covalent radii but not across four-membered rings, and their means are over the atoms. The mean bond length averages each kind of bond's median. The formation energy is from the elements' crystals and molecules, whose runs had their own cutoff and k-meshes, with no correction. The electrons' responses are plain r²SCAN's. The spectrum is our DFT code's, of independent electrons on a 2×2×2 mesh, with the empty bands raised by HSE06's shift. Tauc's line is fitted where α is 100,000 to 400,000 per cm. The index is at 1550 nm, from that spectrum alone. The index leaves out the defects' absorption, below the Tauc gap or under 0.25 eV in r²SCAN. A nearly gapless cell's index can be a fifth from the others'. In plain r²SCAN the mean gap of the cells is 0.45 eV at Γ, but 0.15 eV on the spectrum's mesh, so a gap at Γ can overstate a cell's band gap.", "check_against_measurements": {"summary": "Against measurements on chalcogenide films and glasses, this method's mean error, and its root-mean-square error in a change, were: density 3% low and 4% (32 cases, and 1 with no value); Young's modulus 14% low and 20% (32 cases); index 7% high and 11% (18 cases); dielectric constant κ 4% high and 24% (8 cases, and 2 with no value); Tauc gap 22% low and 29% (27 cases). Over amorphous materials of all sorts, they were 1% high and 2% for 50 bond lengths, and 1% high and 13% for 53 coordination numbers. Between like materials the Tauc gap did no better than predicting no change. There were too few cases to judge dielectric constant κ. No formation energy or thermal conductivity was compared. The check didn't have our DFT code's relaxation, spectra and levels, so the errors with those are untested.", "properties": {"density": {"bar": "met", "least_change_taken_as_resolved": "10%"}, "Young's modulus": {"bar": "missed, with an error in a change of 20%, against a bar of 13% and 44% for predicting no change", "least_change_taken_as_resolved": "22%"}, "refractive index": {"bar": "missed, with an error in a change of 11%, against a bar of 3.5% and 22% for predicting no change", "least_change_taken_as_resolved": "13%"}, "mean bond length": {"bar": "missed, with an error in a change of 2.7% among films, against a bar of 2% and 22% for predicting no change", "least_change_taken_as_resolved": "4%"}, "mean coordination number": {"bar": "missed, with an error in a change of 13% (15% among films), against a bar of 10% and 69% for predicting no change", "least_change_taken_as_resolved": "17%"}}, "failed": {"Tauc gap, between like materials": "an error in a change of 29%, against a bar of 9% and 24% for predicting no change"}}, "density_g_per_cm3": {"mean": 5.687, "standard_error": 0.017, "cells": 6}, "youngs_modulus_gpa": null, "refractive_index": null, "tauc_gap_ev": {"mean": 0.335, "standard_error": 0.071, "cells": 6}, "mean_coordination": {"mean": 3.347, "standard_error": 0.018, "cells": 6}, "mean_bond_length_angstrom": {"mean": 2.688, "standard_error": 0.006, "cells": 6}, "formation_energy_ev_per_atom": {"mean": -0.005, "standard_error": 0.003, "cells": 6}, "reuss_lower_bound_on_youngs_modulus_gpa": null, "neighbours": {"Ge": {"Ge": {"number": 2.099, "median_distance_angstrom": 2.499}, "In": {"number": 0.238, "median_distance_angstrom": 2.752}, "Te": {"number": 1.465, "median_distance_angstrom": 2.696}}, "In": {"Ge": {"number": 0.859, "median_distance_angstrom": 2.752}, "In": {"number": 0.051, "median_distance_angstrom": 3.036}, "Te": {"number": 2.897, "median_distance_angstrom": 2.898}}, "Te": {"Ge": {"number": 1.721, "median_distance_angstrom": 2.696}, "In": {"number": 0.942, "median_distance_angstrom": 2.898}}}, "spectrum": {"note": "Near and below the gap it includes the defect states that so fast a quench leaves. There one cell's transition can dominate, and so coarse a mesh can exaggerate it. Points that those lowest transitions dominate are left out.", "photon_energy_ev": [0.8, 1.3, 1.8, 2.3, 2.8, 3.3], "epsilon_2": [10.334, 11.696, 13.956, 16.058, 17.342, 17.372]}, "each_cells_hse06_gap_between_levels_at_gamma_ev": [0.721, 0.401, 0.545, 0.684, 0.741, 0.609], "hse06_shift_of_the_spectrum_ev": 0.229, "each_cells_refractive_index": [null, 4.771, 4.705, null, 4.878, 4.492], "notes_on_the_results": {"why_null": "Values of refractive_index and each_cells_refractive_index that aren't known to be sound are left out. Values of youngs_modulus_gpa and reuss_lower_bound_on_youngs_modulus_gpa that aren't known to be sound are left out.", "remarks": ["Cell 1 gave no response to a field. As VASP had left it, its gap in r²SCAN is under 0.25 eV on the spectrum's finer mesh, which is too narrow for a finite field, and its response is left out.", "Cell 2 gave no response to a field. As VASP had left it, its ε∞ was very uneven or far too large, as a level in the gap can make it, and is left out.", "Cell 3 gave no response to a field. As VASP had left it, its gap in r²SCAN is under 0.25 eV, which is too narrow for a finite field.", "Cell 4 gave no response to a field. As VASP had left it, its gap in r²SCAN is under 0.25 eV on the spectrum's finer mesh, which is too narrow for a finite field, and its response is left out.", "HSE06's highest filled and lowest empty levels at Γ may be a defect's.", "HSE06's shift is how much further apart it puts the six levels on each side of the gap, on average, than r²SCAN does.", "Tauc's line is fitted to the cells' mean r²SCAN spectrum of independent electrons, raised by HSE06's shift, where α is 100,000 to 400,000 cm⁻¹.", "The cells that have a spectrum have a mean density of 5.687 g/cm³."]}, "run_times": ["melt and quench on a learned NEP in LAMMPS, and an anneal on PET-MAD-S 1.6, 6 runs (97 to 103 atoms): 1,069 to 1,330 s each on 4 vCPUs (AMD EPYC).", "r²SCAN+rVV10 relaxation in our DFT code, 6 runs (97 to 103 atoms): 54 to 148 s each on 8 vCPUs (AMD EPYC).", "r²SCAN optical spectrum and HSE06 levels in our DFT code, 6 runs (97 to 103 atoms): 99 to 143 s each on 16 vCPUs (AMD EPYC, Intel Xeon)."]}